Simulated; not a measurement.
{"formula": "La2O2Te", "space_group": "I4/mmm", "property": "point defect", "of": {"defect": "interstitial La"}, "method": {"name": "HSE06 supercell at one k-point, with the atoms held where r²SCAN left them after a search in PBEsol, and corrected for its size", "program": "VASP 6.6.1, with our DFT code for the band gap and the permittivities, and pydefect 0.10.1 for the correction", "known_error": "This sort of defect wasn't checked systematically, but donors' levels deeper than 0.1 eV were 0.3 eV from measured ones on average, and anion vacancies' 0.5 eV."}, "notes": ["Charges from +3 to −1 were calculated, in a supercell of 60 atoms whose images lie 11.7 Å apart. There, at one mean-value k-point, away from Γ, VASP relaxed 16 defect structures with PBEsol, and then, with r²SCAN, the best at each charge that the defect held. A relaxation stops, often at its first step in the second functional, once it is predicted to gain under 4 meV more in the first or 8 meV in the second, and that gain is counted. One that runs out of steps may have up to 50 meV left. The size correction (after Kumagai and Oba) uses a static permittivity of 16 to 24 by axis.", "Each charge's spin was chosen in PBEsol, at a k-point that splits degenerate levels, so a higher one may be the true one. Only its likeliest places were calculated, so a lower one may have been missed. Only the nearest neighbours are listed, so longer bonds may be left out.", "The remaining notes are on the crystal's structure and ground state.", "The gap in r²SCAN is typically 20 to 30% too narrow, by our tests.", "With spin–orbit coupling a gap in r²SCAN is usually too narrow, so it needn't be nearer the real one than the gap without."], "caution": "Some of these results are doubtful; see the notes after them.", "values": {"host_band_gap_eV": 2.78, "stable_charges": null, "transition_levels": [{"charges": "+3/+2", "above_valence_band_eV": null, "below_conduction_band_eV": null}, {"charges": "+2/+1", "above_valence_band_eV": null, "below_conduction_band_eV": null}, {"charges": "+1/0", "above_valence_band_eV": null, "below_conduction_band_eV": null}, {"charges": "0/-1", "above_valence_band_eV": null, "below_conduction_band_eV": null}]}, "structure": {"cell": {"a": 4.131, "c": 13.159}, "sites": [["La", "4e", 0, 0, 0.3409], ["O", "4d", 0, 0.5, 0.25], ["Te", "2a", 0, 0, 0]], "relaxed_in": "r²SCAN", "starting_structure": "a measured one from the Crystallography Open Database"}, "ground_state": {"method": "r²SCAN", "program": "our DFT code", "energy_above_hull_meV_per_atom": 0, "magnetic_order": "none"}, "notes_on_the_results": {"notes": ["VASP then ran HSE06 on five of the defect's structures and on the perfect cell, with the atoms held. Those are the states that were stable in r²SCAN or might become so, and the hybrid hasn't tested any other charge. The valence-band top is the perfect cell's highest level, moved by r²SCAN's step from its k-point to the true top, and the gap of 2.8 eV is HSE06's by our DFT code. These values leave out spin–orbit coupling, which narrows the ground state's gap by 0.19 eV.", "The study in r²SCAN has these doubts. At a charge of +2 the electron settles on La, whose empty 4f levels r²SCAN puts too low, so that charge's energy and levels aren't settled. Whether a charge more negative than +2 is stable isn't known, since that turns on an energy that this method can't give. The hybrid ran only on its structures, so a level beside a charge of +2 isn't settled here either.", "As the Fermi level rises through the gap, the defect's charge seems to go from +3 to +2, then +1, then 0, then −1. (+3/+2) isn't settled, and came out 1.52 eV above the valence-band top and 1.25 eV below the conduction-band bottom. (+2/+1) isn't settled, and came out 1.66 eV above the valence-band top and 1.12 eV below the conduction-band bottom. (+1/0) isn't settled, and came out 2.15 eV above the valence-band top and 0.63 eV below the conduction-band bottom. (0/−1) isn't settled, and came out 2.15 eV above the valence-band top and 0.62 eV below the conduction-band bottom.", "Counting from the valence-band top, the study from r²SCAN's energies, in the same gap, has (+3/+2) at 1.48 eV; (+2/+1) at 1.61 eV; (+1/−1) at 2.19 eV. Not all of that study's levels are settled.", "At a charge of +3, it has 4 O at 2.29 Å and 1 Te at 2.90 Å, and one Te atom has moved 0.7 Å away from it. At a charge of +2, with one unpaired electron and 52% of the atoms' spin on one La, it has 4 O at 2.41 Å and 1 Te at 2.85 Å, and one Te atom has moved 0.9 Å away from it. At a charge of +1, with two unpaired electrons and 60% of the atoms' spin on two La, it has 4 O at 2.43 Å and 1 Te at 2.87 Å, and one Te atom has moved 0.9 Å away from it. At a charge of 0, with one unpaired electron and 55% of the atoms' spin on one La, it has 2 La at 2.78 Å and 4 Te at 3.14 Å. At a charge of −1, it has 2 La at 2.74 Å and 4 Te at 3.14 to 3.18 Å.", "Where La has a partly filled d or f shell, its levels are less sure, since its structures and spins are r²SCAN's, and a hybrid too can misplace such a shell. Much of the conduction-band bottom lies on La, whose 4f levels r²SCAN misplaces, so the defect's levels are less sure than usual.", "HSE06 often makes so wide a gap too narrow, by a few tenths of an eV or, in the widest, by over 2 eV, so levels may lie further from one edge or both than is given, and one just inside the true gap may be missed."]}, "run_times": {"this_property": ["Our DFT code, r²SCAN single point (5 atoms, 100 k-points): 5 s on 4 vCPUs (AMD EPYC).", "Our DFT code, HSE06 single point with band energies (5 atoms, 147 k-points, bands at 4 k-points): 54 s on 16 vCPUs (AMD EPYC).", "Our DFT code, r²SCAN single point with band energies (5 atoms, 147 k-points, bands at 4 k-points): 6 s on 4 vCPUs (AMD EPYC).", "Our DFT code, r²SCAN DFPT Γ-point phonons, permittivity and Born charges with their ground state (5 atoms, 147 k-points, further k-points of its own for the field's response): 46 s on 4 vCPUs (AMD EPYC).", "pydefect, finite-size charge corrections, 21 runs: 2 to 3 s each on 4 vCPUs, summing to 43 s.", "Its runs, timed or not, include those on the perfect crystal, and the semilocal search for the defect's structures."]}}